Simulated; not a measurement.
{"formula": "BaCoO3", "space_group": "Cmcm", "property": "band gap and magnetic moments under pressure", "method": {"name": "r²SCAN+U (U = 2.3 eV on Co), from cells of slightly less and more volume with the shape and atoms relaxed, at 0 K", "program": "dft", "known_error": "In our tests of r²SCAN on nine mostly stiff crystals without moments, the gap's dE/d ln V was on average 1.0 eV from the measured one and its dE/dP 7 meV per GPa, though a soft crystal's error per GPa can be many times that, and those tests say nothing of a magnet's slopes."}, "notes": ["The remaining notes are on the crystal's structure and ground state.", "In our tests on oxides, the gap in r²SCAN with a U missed measured ones by 0.5 eV on average, and was about as often too wide as too narrow.", "r²SCAN+U can choose the wrong magnetic order, or give one to a crystal that really has none."], "caution": "Some of these results are doubtful; see the notes after them.", "values": {"gap_slope_with_pressure_meV_per_GPa": -8.2, "gap_slope_with_log_volume_eV": 0.45, "least_direct_gap_slope_with_log_volume_eV": 0.08, "log_moment_slope_with_log_volume": 0.15, "hydrostatic_bulk_modulus_GPa": 55.5}, "structure": {"cell": {"a": 5.894, "b": 9.782, "c": 5.246}, "sites": [["Ba", "4c", 0, 0.1805, 0.25], ["Co", "4c", 0, 0.5438, 0.25], ["O", "4c", 0, 0.7268, 0.25], ["O", "8e", 0.2927, 0, 0]], "relaxed_in": "r²SCAN+U (U = 2.3 eV on Co)", "starting_structure": "a calculated one from the Alexandria database"}, "ground_state": {"method": "r²SCAN+U", "program": "dft", "energy_above_hull_meV_per_atom": 122, "band_gap_eV": 1.07, "magnetic_order": "antiferromagnetic"}, "notes_on_the_results": {"notes": ["With 2% less and more volume (steps of 0.02 in ln V), and the shape and atoms relaxed, in the same magnetic order, the pressure changes by +1.16 and −1.06 GPa, which is a bulk modulus of 55.5 GPa. Each 1% of volume changes a by 0.15%, b by 0.83% and c by 0.02%.", "The r²SCAN+U gap changes by −10 meV when squeezed and by +8 meV when stretched, so dE/d ln V is 0.45 eV and dE/dP is −8.2 meV per GPa.", "The least direct gap changes by −2 meV when squeezed and by +1 meV when stretched, so its dE/d ln V is 0.08 eV and its dE/dP is −1.5 meV per GPa.", "The integral of the spin density's size, which is 0.60 μB per atom, changes by −0.30% when squeezed and by +0.29% when stretched, so d ln m/d ln V is 0.15.", "Its elastic constants didn't settle whether the structure is mechanically stable, and these results are for it with its symmetry kept.", "A slope of under 1 eV in the volume is within the method's error, so even its sign is unsure.", "The remaining notes are on the crystal's structure and ground state.", "The crystal's relaxation began in space group P2_1/m with 10 atoms in the primitive cell, and ended within 0.03 Å of the higher symmetry of space group Cmcm.", "The crystal lies 122 meV per atom above another structure of this formula, one from the Materials Project in space group P6_3/mmc."]}, "run_times": {"this_property": ["r²SCAN+U relaxation in a fixed cell, 9 runs (10 atoms, 240 k-points, spin-polarised): from 23 s (1 step) to 71 s (6 steps) on 16 vCPUs, summing to 7.7 min.", "r²SCAN+U single point with band energies, 3 runs (10 atoms, 240 k-points, bands at 74 k-points, spin-polarised): 25 to 78 s each on 16 vCPUs (Intel Xeon), summing to 2.3 min.", "Together these used 2.7 vCPU-hours."]}}